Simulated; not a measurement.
{"formula": "Li2ScNpCl8", "space_group": "P2/m", "property": "magnetic ground state among collinear orders", "method": {"name": "r²SCAN+rVV10", "program": "dft", "known_error": "On compounds of Ce, Yb and the actinides in our tests, it told rightly whether a magnet has a net moment or is an antiferromagnet in 29 of 41, and gave moments to 30 of 43 that have no magnetic order."}, "notes": ["The moments are spins alone, and a site's is that within a sphere whose radius is about 0.4 of its atom's shortest bond.", "The values with spin–orbit coupling rest on a further run, with no atom moved and the spins started along c. All the others leave it out. A small change in an actinide's spin doesn't show that the coupling matters little.", "A partly filled 5f shell has several states in r²SCAN, and a calculation can end in one that is up to 0.1 eV per atom above the lowest, with another gap and another ranking of the magnetic orders.", "The moments on neptunium are the spins alone, without the orbital moment, which opposes the spin and is usually as large or larger. The real moments on neptunium, and their order, may be quite different, or they may vanish.", "r²SCAN puts the filled 5f levels of neptunium too high and the empty ones too low, so the real gap may be much wider than r²SCAN's, as it was by 1.5 to 2 eV in our tests of three dioxides.", "With spin–orbit coupling a gap in r²SCAN+rVV10 is usually too narrow, so it needn't be nearer the real one than the gap without."], "caution": "Some of these results are doubtful; see the notes after them.", "values": {"magnetic_order": "ferromagnetic", "kind_of_order_is_decided_in_this_method": false, "net_moment_μB_per_formula_unit": 4.0, "magnetisation_T": 0.16, "site_moments_μB": {"Np": 3.63}, "with_spin_orbit": {"sizes_of_spin_moments_μB": {"Np": 3.5}, "net_spin_moment_μB_per_formula_unit": 3.88}, "without_it_on_the_same_k_points": {"sizes_of_spin_moments_μB": {"Np": 3.63}, "net_spin_moment_μB_per_formula_unit": 4.0}, "list_of_orders": null}, "structure": {"cell": {"a": 5.922, "b": 7.833, "c": 6.178, "beta": 91.76}, "sites": [["Li", "2i", 0, 0.2402, 0], ["Sc", "1g", 0.5, 0, 0.5], ["Np", "1h", 0.5, 0.5, 0.5], ["Cl", "2m", 0.2386, 0, 0.1805], ["Cl", "2n", 0.2208, 0.5, 0.1504], ["Cl", "4o", 0.2653, 0.2286, 0.6672]], "relaxed_in": "r²SCAN+rVV10", "starting_structure": "a calculated one from the Alexandria database"}, "ground_state": {"method": "r²SCAN+rVV10", "program": "dft", "energy_above_hull_meV_per_atom": 72}, "notes_on_the_results": {"notes": ["The magnetic order is undecided, since the lowest states are too close to rank with confidence. One of them has opposed spins and no net moment, and the values are for another.", "No state is clearly lower than this one, of those found from 13 collinear starts. With the full k-points, and relaxed only where that promised a gain, the best other state lies 0.1 meV per Np lower. That is so slight that parallel spins are shown by convention. The gap depends on the order: in r²SCAN+rVV10 and on the same k-points, another state, with opposed spins and no net moment, has a gap that is 0.16 eV wider.", "The runs that ranked the magnetic orders may have filled the f orbitals differently, so the energies of the first, rougher runs aren't listed.", "A run with spin–orbit coupling can settle in several states, so it was started both afresh and from the saved density of a run without the coupling. The start from the density gives the values with the coupling, since it ended 51 meV per Np atom below the fresh start, which had a gap of 1.09 eV. These starts can't rule out a still lower state. Each run that read the density was on the DFT code, and its time includes a repeat of the run that saved it."]}}